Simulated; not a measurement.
{"material": "amorphous SiO₂/largely crystalline HfO₂ with an oxide layer of 75% Dy and 25% Sm", "family": "dipole layers between amorphous silica and largely crystalline hafnia", "design": {"dopant": "Dy", "codopant": "Sm", "share": 25}, "added_cations_1e14_per_cm2": {"Dy": 5.44, "Sm": 1.81}, "method": "Learned potentials made this structure. NEP89 quenched the two films, and PET-MAD relaxed them, and then, with every mass set to 25 u, melted the middle of the stack at 5000 K, held it at 3200 K for 4.5 ps, cooled it to 1400 K in 9 ps and then to 100 K, and relaxed it. r²SCAN in our DFT code at 500 eV (PAW, Γ point, dipole correction) then relaxed it for up to 12 steps, towards 0.12 eV/Å. Atoms tagged 0 stayed where the potentials put them, and those tagged 2 moved as one body. The undoped stacks' and crystalline oxides' values were calculated beforehand in our DFT code, with the same PAW files. A threshold shift is the vacuum step of a blank, which is the same stack with a layer of HfO₂, less this stack's. The learned potential is poor for open 4f shells, so it melted Y in place of Dy, and only the DFT relaxation tells the two apart. There Dy is trivalent, with its 4f electrons held in the core, so their levels are left out of the gap. The learned potential is poor for open 4f shells, so it melted Y in place of Sm, and only the DFT relaxation tells the two apart. There Sm is trivalent, with its 4f electrons held in the core, so their levels are left out of the gap.", "check_against_measurements": "This method missed its check: for six elements, differences between mean shifts were 0.32 V off, where 0.25 was allowed and predicting no change gives 0.44. That supports a large change's direction, and not its size. The other quantities are unchecked. Measured with Dy alone, in other stacks: about −0.25 V from a 1 nm cap, of which an unknown share reached the interface (Van Elshocht et al., Journal of Vacuum Science and Technology B 27, 209, 2009). No measured shift was compared for Sm.", "limits": "There is no silicon channel, gate metal or fixed charge, and the layer was put at the interface by hand. The potentials have no explicit long-range electrostatics. PET-MAD's energies favour large dipoles more than r²SCAN's do, so it probably exaggerates differences between layers. The slab's free faces can set its gap. The melt's height is fixed by an assumed volume for each oxide, which the added thickness mostly repeats.", "note": "This is one small glass. Its step scatters from glass to glass by 0.6 to 1.2 V, depending on the layer, so only the mean of many is a prediction. A state's shares are as our DFT code divides it among the atoms, and another division would give other shares.", "caution": "Some of these results are doubtful; see the notes after them.", "zero_of_the_shifts": "The blank only adds HfO₂ to HfO₂, which should shift nothing, yet its vacuum step lies 0.26 ± 0.05 V from that of the stack with no layer, for an unknown cause. So the zero of these shifts is unsure by about that much, and those from the blank were mostly more negative than the measured ones.", "threshold_shift_of_all_cells_V": {"mean": -0.396, "standard_error": 0.062, "cells": 128, "mean_from_the_stack_with_no_layer": -0.131}, "r2SCAN": {"vacuum_step_hafnia_less_silica_eV": -1.444, "slab_gap_eV": 4.279, "highest_filled_state_shares": {"Si": 0.02, "O": 0.94, "Hf": 0.02, "Dy": 0.02, "Sm": 0.01}, "lowest_empty_state_shares": {"Si": 0.0, "O": 0.39, "Hf": 0.61, "Dy": 0.0, "Sm": 0.0}, "threshold_shift_V": -0.34, "largest_force_left_eV_per_angstrom": 0.149, "dopants": {"Dy": {"effective_coordination_number": 5.54, "oxygen_bond_angstrom": 2.275, "share_of_its_oxygens_on_Si": 0.56, "share_of_its_oxygens_on_Hf": 0.44}, "Sm": {"effective_coordination_number": 5.62, "oxygen_bond_angstrom": 2.341, "share_of_its_oxygens_on_Si": 0.5, "share_of_its_oxygens_on_Hf": 0.42}}, "Si_O_Si_bridges": 42, "oxygens_on_one_Si": 13, "O_O_bonds": 0}, "structure_from_the_learned_potentials": {"cell_angstrom": [10.5, 10.5, 29.0], "elements": "Si Si Si O O Si O Si O O O O O Si O Si O Si O O O Si O O Si O O O O O Si Si Si O Si Si O Si O O O O Si O Si O O O O O Si Si O O O Si Si O O O Si O O Si O O O O O O O O O O Hf O Hf Hf Hf O O Hf O O O O O O Hf Hf O Hf Hf O O Hf Hf O O Hf Hf Hf O O O Hf O Hf O Hf Hf O O O O O Hf O O Hf O O O O O O O O O O Hf O O O O O Hf O O Hf O O O Hf O Dy O O O Dy Dy O Sm O Sm O O Dy O Dy O O O Dy", "tags": "01111111100001010101110111110010001100111110011111000000000100001001011121112222112112211221212212122121211122121112112211112121121122212122222111111111111111111111", "positions_angstrom": [[6.223, 4.49, 6.406], [6.152, 4.333, 9.498], [8.457, 2.494, 10.446], [4.399, 3.001, 12.287], [7.359, 8.927, 15.551], [1.301, 5.571, 10.636], [1.041, 4.905, 9.192], [7.773, 8.171, 14.193], [10.456, 9.15, 11.074], [4.187, 0.811, 5.756], [7.568, 8.087, 5.858], [6.368, 3.982, 7.934], [7.666, 4.291, 5.658], [0.884, 0.244, 14.616], [9.73, 7.758, 7.339], [4.206, 5.37, 14.346], [4.166, 2.169, 7.95], [4.424, 1.48, 11.836], [9.373, 4.705, 7.593], [8.861, 1.75, 11.783], [3.047, 0.913, 12.43], [2.89, 9.791, 12.542], [4.89, 8.663, 6.211], [7.177, 6.682, 14.266], [5.854, 9.493, 11.861], [6.347, 5.871, 9.758], [8.035, 7.329, 10.824], [7.066, 10.177, 10.724], [3.679, 10.112, 8.049], [10.27, 10.38, 7.066], [7.443, 0.091, 9.178], [9.988, 9.17, 8.08], [6.169, 7.696, 6.666], [6.127, 0.39, 8.231], [6.703, 7.422, 9.899], [4.099, 4.428, 11.588], [9.416, 6.224, 5.309], [9.2, 7.764, 5.804], [9.674, 3.442, 9.948], [2.478, 4.663, 11.417], [9.821, 0.286, 14.243], [9.209, 8.031, 13.494], [1.245, 8.668, 10.284], [8.571, 9.499, 8.757], [10.389, 3.931, 8.605], [5.582, 8.25, 10.804], [8.229, 1.492, 9.196], [7.124, 3.472, 10.495], [1.654, 7.093, 10.356], [5.68, 0.682, 12.467], [9.216, 4.729, 5.963], [3.746, 9.859, 6.429], [6.428, 7.874, 8.29], [5.076, 3.48, 5.801], [2.205, 9.547, 5.889], [0.645, 10.102, 5.733], [0.906, 2.618, 6.064], [0.977, 9.071, 8.7], [0.717, 1.18, 5.261], [4.632, 4.2, 10.082], [3.995, 2.358, 6.33], [5.842, 6.102, 6.368], [2.51, 2.918, 5.938], [4.596, 0.791, 8.712], [4.47, 1.083, 10.269], [0.59, 2.769, 7.684], [10.373, 3.712, 5.387], [2.516, 9.33, 11.044], [10.183, 8.895, 5.038], [4.396, 9.208, 12.838], [2.722, 3.414, 18.402], [4.62, 5.464, 12.71], [9.763, 4.61, 22.14], [5.61, 3.136, 18.052], [8.247, 4.703, 18.544], [2.61, 8.774, 18.175], [1.014, 0.475, 22.433], [6.263, 8.383, 23.53], [2.759, 3.136, 23.532], [6.263, 9.857, 22.141], [6.279, 0.532, 18.285], [9.575, 1.989, 19.823], [6.263, 1.884, 21.947], [1.018, 1.005, 20.07], [2.931, 0.783, 18.154], [4.511, 1.84, 23.905], [1.013, 1.845, 23.905], [4.478, 0.656, 20.246], [6.151, 1.958, 19.768], [9.763, 3.138, 23.532], [2.764, 9.86, 22.146], [9.844, 7.389, 19.786], [6.26, 3.135, 23.532], [9.629, 6.129, 18.154], [1.013, 7.093, 23.906], [9.766, 8.388, 23.534], [4.504, 9.778, 18.234], [2.763, 1.887, 21.947], [6.209, 5.788, 18.242], [4.513, 0.473, 22.432], [4.511, 5.721, 22.426], [8.012, 9.834, 18.617], [6.266, 7.133, 21.943], [4.577, 5.97, 20.345], [8.009, 1.84, 23.903], [0.972, 9.989, 18.341], [5.394, 4.583, 15.207], [2.933, 1.946, 19.83], [8.014, 7.09, 23.899], [1.012, 5.726, 22.429], [6.325, 7.261, 19.807], [1.009, 4.287, 23.959], [7.784, 3.149, 19.796], [10.082, 3.697, 19.031], [3.012, 6.042, 18.258], [4.512, 4.281, 23.953], [4.43, 4.67, 18.821], [1.036, 6.07, 20.187], [9.769, 1.889, 21.949], [2.764, 8.385, 23.532], [0.707, 3.47, 16.386], [4.514, 3.233, 20.271], [6.502, 8.451, 18.141], [7.948, 0.654, 20.284], [8.011, 4.282, 23.955], [8.015, 5.947, 20.261], [9.765, 9.86, 22.145], [8.06, 8.488, 20.109], [1.331, 1.821, 14.345], [6.262, 4.607, 22.14], [2.708, 7.427, 19.763], [9.565, 0.814, 18.218], [4.514, 7.088, 23.899], [2.762, 7.137, 21.945], [9.774, 7.139, 21.946], [4.776, 9.296, 16.358], [8.012, 5.722, 22.428], [0.989, 8.654, 20.021], [2.76, 4.609, 22.144], [8.013, 0.471, 22.432], [4.515, 9.53, 23.957], [8.012, 9.532, 23.958], [1.015, 9.535, 23.962], [6.13, 3.005, 16.108], [4.189, 6.807, 15.025], [5.878, 7.239, 16.214], [1.181, 0.121, 16.242], [2.82, 4.518, 14.474], [8.001, 3.792, 16.763], [1.126, 3.864, 13.329], [8.742, 6.046, 12.554], [1.786, 9.665, 13.738], [9.373, 2.595, 15.369], [6.974, 9.193, 13.082], [5.786, 0.04, 14.852], [0.188, 5.414, 11.789], [9.584, 4.157, 13.904], [1.042, 4.916, 17.961], [4.582, 1.748, 15.676], [2.48, 2.151, 16.304], [4.562, 8.424, 19.794], [7.271, 1.655, 15.212], [9.786, 8.815, 18.18], [9.039, 10.098, 12.236]]}, "structure_after_r2SCAN": {"cell_angstrom": [10.5, 10.5, 29.0], "elements": "Si Si Si O O Si O Si O O O O O Si O Si O Si O O O Si O O Si O O O O O Si Si Si O Si Si O Si O O O O Si O Si O O O O O Si Si O O O Si Si O O O Si O O Si O O O O O O O O O O Hf O Hf Hf Hf O O Hf O O O O O O Hf Hf O Hf Hf O O Hf Hf O O Hf Hf Hf O O O Hf O Hf O Hf Hf O O O O O Hf O O Hf O O O O O O O O O O Hf O O O O O Hf O O Hf O O O Hf O Dy O O O Dy Dy O Sm O Sm O O Dy O Dy O O O Dy", "tags": "01111111100001010101110111110010001100111110011111000000000100001001011121112222112112211221212212122121211122121112112211112121121122212122222111111111111111111111", "positions_angstrom": [[6.223, 4.49, 6.406], [6.254, 4.374, 9.495], [8.476, 2.444, 10.429], [4.48, 3.072, 12.085], [7.358, 9.173, 15.56], [1.341, 5.637, 10.51], [0.987, 5.006, 9.078], [7.681, 8.27, 14.24], [10.555, 8.774, 11.094], [4.187, 0.811, 5.756], [7.568, 8.087, 5.858], [6.368, 3.982, 7.934], [7.666, 4.291, 5.658], [0.603, 0.185, 14.206], [9.73, 7.758, 7.339], [3.775, 5.429, 14.04], [4.166, 2.169, 7.95], [4.422, 1.521, 11.775], [9.373, 4.705, 7.593], [8.877, 1.59, 11.699], [3.091, 0.96, 12.477], [2.849, 9.838, 12.415], [4.89, 8.663, 6.211], [6.894, 6.872, 14.295], [5.798, 9.472, 11.786], [6.792, 5.835, 9.874], [8.06, 7.693, 10.798], [6.971, 10.163, 10.621], [3.679, 10.112, 8.049], [10.27, 10.38, 7.066], [7.446, 0.115, 9.127], [9.988, 9.17, 8.08], [6.169, 7.696, 6.666], [6.127, 0.39, 8.231], [6.738, 7.468, 9.879], [4.003, 4.454, 11.394], [9.416, 6.224, 5.309], [9.2, 7.764, 5.804], [9.694, 3.441, 9.972], [2.375, 4.511, 11.194], [9.541, 0.067, 13.911], [9.083, 7.949, 13.521], [1.354, 8.592, 10.221], [8.571, 9.499, 8.757], [10.389, 3.931, 8.605], [5.538, 8.186, 10.766], [8.27, 1.492, 9.128], [7.097, 3.364, 10.464], [1.977, 7.076, 10.235], [5.667, 0.674, 12.325], [9.216, 4.729, 5.963], [3.746, 9.859, 6.429], [6.428, 7.874, 8.29], [5.076, 3.48, 5.801], [2.205, 9.547, 5.889], [0.645, 10.102, 5.733], [0.906, 2.618, 6.064], [0.977, 9.071, 8.7], [0.717, 1.18, 5.261], [4.69, 4.457, 9.945], [3.995, 2.358, 6.33], [5.842, 6.102, 6.368], [2.51, 2.918, 5.938], [4.596, 0.791, 8.712], [4.369, 1.093, 10.235], [0.59, 2.769, 7.684], [10.373, 3.712, 5.387], [2.523, 9.497, 10.879], [10.183, 8.895, 5.038], [4.334, 9.21, 12.722], [2.302, 3.418, 17.783], [4.353, 5.574, 12.484], [9.356, 4.531, 21.497], [5.357, 3.187, 17.501], [7.889, 4.674, 17.967], [2.221, 8.788, 17.644], [0.607, 0.396, 21.79], [5.856, 8.305, 22.887], [2.352, 3.058, 22.889], [5.856, 9.779, 21.498], [5.895, 0.544, 17.526], [9.156, 1.921, 19.158], [5.856, 1.806, 21.304], [0.615, 0.952, 19.41], [2.649, 0.823, 17.55], [4.104, 1.762, 23.262], [0.606, 1.767, 23.262], [4.122, 0.607, 19.615], [5.804, 1.89, 19.111], [9.356, 3.06, 22.889], [2.357, 9.781, 21.503], [9.451, 7.37, 19.165], [5.853, 3.057, 22.889], [9.248, 6.118, 17.555], [0.606, 7.015, 23.263], [9.359, 8.309, 22.891], [4.101, 9.731, 17.755], [2.356, 1.809, 21.304], [5.802, 5.802, 17.67], [4.106, 0.395, 21.789], [4.104, 5.643, 21.782], [7.618, 9.742, 17.752], [5.859, 7.055, 21.3], [4.154, 5.899, 19.728], [7.602, 1.762, 23.26], [0.59, 9.979, 17.781], [5.034, 4.893, 14.979], [2.554, 1.933, 19.198], [7.607, 7.012, 23.256], [0.605, 5.648, 21.786], [5.917, 7.23, 19.215], [0.602, 4.209, 23.316], [7.429, 3.101, 19.206], [9.715, 3.619, 18.322], [2.64, 6.04, 17.626], [4.104, 4.203, 23.31], [4.039, 4.644, 18.206], [0.642, 5.996, 19.561], [9.362, 1.811, 21.305], [2.357, 8.307, 22.889], [0.444, 3.67, 15.557], [4.127, 3.174, 19.623], [5.921, 8.465, 17.622], [7.536, 0.583, 19.592], [7.604, 4.204, 23.311], [7.615, 5.905, 19.657], [9.358, 9.781, 21.502], [7.673, 8.432, 19.337], [0.932, 1.761, 13.812], [5.855, 4.528, 21.497], [2.296, 7.373, 19.17], [9.122, 0.813, 17.507], [4.107, 7.01, 23.256], [2.355, 7.058, 21.302], [9.367, 7.061, 21.303], [4.3, 9.235, 15.863], [7.605, 5.643, 21.784], [0.585, 8.599, 19.461], [2.353, 4.531, 21.5], [7.606, 0.393, 21.789], [4.108, 9.452, 23.314], [7.605, 9.453, 23.315], [0.608, 9.457, 23.319], [5.842, 3.189, 15.57], [3.493, 6.852, 14.659], [5.294, 7.174, 15.79], [0.888, 0.216, 15.814], [2.626, 4.301, 14.145], [7.703, 3.871, 16.166], [0.806, 3.885, 13.07], [8.665, 6.135, 12.361], [1.636, 9.639, 13.469], [9.044, 2.454, 14.768], [6.901, 9.196, 13.029], [5.526, 0.104, 14.652], [0.195, 5.649, 11.642], [9.182, 4.201, 13.346], [0.652, 4.946, 17.295], [4.285, 1.942, 15.185], [2.198, 2.232, 15.724], [4.117, 8.368, 19.316], [6.936, 1.829, 14.668], [9.475, 8.791, 17.543], [8.932, 9.78, 11.912]]}, "notes_on_the_results": {"known_limit": "Where our DFT code holds a lanthanide's 4f shell in the core, it uses pslibrary's PAW files with an added f projector. That projector was set by agreement with VASP, so a repeat in VASP isn't wholly independent. "}, "run_times": ["melt and quench of 2 cells with the learned potential PET-MAD, 64 runs (164 atoms): 2,102 to 5,793 s each on 4 vCPUs (AMD EPYC, Intel Xeon).", "r²SCAN relaxation in our DFT code, 128 runs (164 atoms): 162 to 1,256 s each on 16 vCPUs (AMD EPYC, Intel Xeon).", "HSE06 single point in our DFT code, 4 runs (164 atoms): 432 to 1,277 s each on 16 vCPUs (AMD EPYC, Intel Xeon)."]}